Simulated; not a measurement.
{"formula": "C10H8O5", "space_group": "P-1", "property": "band gap under pressure", "method": {"name": "r²SCAN+rVV10, from cells of slightly less and more volume with the shape and atoms relaxed, at 0 K", "program": "dft", "known_error": "In our tests of r²SCAN on nine mostly stiff crystals without moments, the gap's dE/d ln V was on average 1.0 eV from the measured one and its dE/dP 7 meV per GPa, though a soft crystal's error per GPa can be many times that."}, "notes": ["The remaining notes are on the crystal's structure and ground state.", "In a crystal of molecules, the gap in r²SCAN+rVV10 was typically 35 to 45% narrower than by G₀W₀ in our tests."], "caution": "Some of these results are doubtful; see the notes after them.", "structure": {"cell": {"a": 3.579, "b": 9.751, "c": 13.231, "alpha": 92.53, "beta": 95.18, "gamma": 104.15}, "sites": [["C", "2i", -0.0054, 0.0989, 0.3301], ["C", "2i", 0.0362, 0.2298, 0.3834], ["C", "2i", 0.0658, 0.9518, 0.1793], ["C", "2i", 0.0783, 0.7634, 0.5171], ["C", "2i", 0.1095, 0.0929, 0.2325], ["C", "2i", 0.1781, 0.7571, 0.4328], ["C", "2i", 0.1948, 0.3544, 0.3373], ["C", "2i", 0.267, 0.2167, 0.1869], ["C", "2i", 0.3098, 0.3474, 0.2396], ["C", "2i", 0.5071, 0.5218, 0.8077], ["H", "2i", 0.0434, 0.372, 0.9397], ["H", "2i", 0.1235, 0.9986, 0.6349], ["H", "2i", 0.1992, 0.8543, 0.0653], ["H", "2i", 0.2449, 0.6478, 0.9769], ["H", "2i", 0.2321, 0.4562, 0.3783], ["H", "2i", 0.2651, 0.7508, 0.3582], ["H", "2i", 0.3539, 0.211, 0.1111], ["H", "2i", 0.369, 0.3188, 0.7864], ["O", "2i", 0.1569, 0.6978, 0.0318], ["O", "2i", 0.1073, 0.1571, 0.785], ["O", "2i", 0.23, 0.955, 0.0948], ["O", "2i", 0.3508, 0.5225, 0.8867], ["O", "2i", 0.5193, 0.4047, 0.7568]], "relaxed_in": "r²SCAN+rVV10", "starting_structure": "a measured one from the Crystallography Open Database"}, "values": {"gap_slope_with_pressure_meV_per_GPa": null, "gap_slope_with_log_volume_eV": null, "least_direct_gap_slope_with_log_volume_eV": null, "hydrostatic_bulk_modulus_GPa": null}, "ground_state": {"method": "r²SCAN+rVV10", "program": "dft", "energy_above_hull_meV_per_atom": 240, "band_gap_eV": 3.2, "magnetic_order": "none"}, "notes_on_the_results": {"notes": ["Under pressure the cell's shape doesn't follow smoothly, so the numbers that follow may be far off, and don't count as results. With 2% less and more volume (steps of 0.02 in ln V), and the shape and atoms relaxed, the pressure changes by +0.31 and −0.27 GPa, which is a bulk modulus of 14.6 GPa. Each 1% of volume changes a by 0.51%, b by 0.25% and c by 0.21%, and the angles too. The r²SCAN+rVV10 gap changes by −20 meV when squeezed and by +22 meV when stretched, so dE/d ln V is 1.06 eV and dE/dP is −72.7 meV per GPa. The least direct gap changes by −16 meV when squeezed and by +19 meV when stretched, so its dE/d ln V is 0.87 eV and its dE/dP is −59.8 meV per GPa.", "Its elastic constants didn't settle whether the structure is mechanically stable, and these results are for it with its symmetry kept.", "The remaining notes are on the crystal's structure and ground state.", "Its volume ends 6% smaller than in the measured structure from which it began. The calculation leaves out thermal and zero-point expansion."]}, "run_times": {"this_property": ["r²SCAN+rVV10 relaxation in a fixed cell, 11 runs (46 atoms, 96 k-points): from 14 s (1 step) to 63 s (7 steps) on 16 vCPUs, summing to 7.0 min.", "r²SCAN+rVV10 single point with band energies, 3 runs (46 atoms, 24 k-points, bands at 43 k-points): 8 to 20 s each on 16 vCPUs, summing to 37 s.", "Together these used 2.0 vCPU-hours."]}}